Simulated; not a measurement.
{"series": "on bare α-quartz SiO₂(0001), closed by siloxane bridges: MMe₃ dissociates at its bond to Me", "what_changes": "the central atom M", "about": "These values are gathered from the members' own records, and the series may have further members that aren't given here. A pair of members is compared in the methods that have both. The methods disagree on it if two put it in opposite orders, each by more than any stated margin, and it's otherwise too close to tell if one is within that margin. Signs are counted likewise. A percentage is null where the mean size is within the margin. Agreement between methods doesn't show that they're right.", "quantities": [{"quantity": "the adsorption energy, in eV", "methods_and_checks": [{"for": ["Al (monomer)", "Ga"], "about": "Plane-wave PAW DFT on slabs in VASP 6.6.1, with no zero-point terms. A learned potential proposed the structures, r²SCAN+rVV10 converged them, and any other method is a single point on those. This sort of step missed our check against measurements. Against 2 measured activation energies of water's and methanol's sticking on Si(001), with zero-point terms added, r²SCAN+rVV10 was off by 0.45 eV on average (123% of their mean size), and too low in each. On the same structures the error was 0.27 eV (74%) in HSE06-D3(BJ), 0.33 eV (92%) in rev-vdW-DF2, 0.15 eV (40%) in RPBE. An apparent activation energy of sticking is only a rough measure of the saddle's energy from the gas. No precursor was checked. These checks, and any counts of repeated searches, are from calculations in our DFT code, another code. On our DFT code's structures for 81 cases, VASP's barriers and energies differed from that code's by a mean 0.016 eV in r²SCAN+rVV10 (1.4% of their mean size), by 0.009 eV or less in HSE06-D3(BJ) and RPBE (under 1%), and by 0.031 eV in rev-vdW-DF2 (3%). In the 38 quickest of 64 cases that were repeated whole, r²SCAN+rVV10's values differed by a median 0.013 eV (1%). But three of those searches ended with another path or site, and had values up to fourfold, or 1.5 eV, apart. RPBE has no dispersion term, so can put a state that dispersion binds, as it does a large adsorbed molecule, far too high. The methods' agreement is therefore also counted without it. A value “on a cluster” is a hybrid's on the slab, corrected to the named method on a cluster that is cut from it, and so isn't independent of that hybrid's."}, {"for": ["In"], "about": "Plane-wave PAW DFT on slabs in VASP 6.6.1, with no zero-point terms. A learned potential proposed the structures, r²SCAN+rVV10 converged them, and any other method is a single point on those. This sort of step missed our check against measurements. Against 2 measured activation energies of water's and methanol's sticking on Si(001), with zero-point terms added, r²SCAN+rVV10 was off by 0.45 eV on average (123% of their mean size), and too low in each. On the same structures the error was 0.27 eV (74%) in HSE06-D3(BJ), 0.33 eV (92%) in rev-vdW-DF2, 0.15 eV (40%) in RPBE. An apparent activation energy of sticking is only a rough measure of the saddle's energy from the gas. No precursor was checked. These checks, and any counts of repeated searches, are from calculations in our DFT code, another code. On our DFT code's structures for 81 cases, VASP's barriers and energies differed from that code's by a mean 0.016 eV in r²SCAN+rVV10 (1.4% of their mean size), by 0.009 eV or less in HSE06-D3(BJ) and RPBE (under 1%), and by 0.031 eV in rev-vdW-DF2 (3%). In the 38 quickest of 64 cases that were repeated whole, r²SCAN+rVV10's values differed by a median 0.013 eV (1%). But three of those searches ended with another path or site, and had values up to fourfold, or 1.5 eV, apart. RPBE has no dispersion term, so can put a state that dispersion binds, as it does a large adsorbed molecule, far too high. The methods' agreement is therefore also counted without it."}], "members": [{"member": "Al (monomer)", "note": "Its own record lists a doubt.", "r²SCAN+rVV10": -0.57, "HSE06-D3(BJ)": -0.62, "rev-vdW-DF2": -0.5, "RPBE": 0.34, "ωB97M-V on a cluster": -0.65}, {"member": "Ga", "note": "Its own record lists a doubt.", "r²SCAN+rVV10": -0.5, "HSE06-D3(BJ)": -0.56, "rev-vdW-DF2": -0.44, "RPBE": 0.28, "ωB97M-V on a cluster": -0.58}, {"member": "In", "note": "Its own record lists a doubt.", "r²SCAN+rVV10": -0.55, "HSE06-D3(BJ)": -0.63, "rev-vdW-DF2": -0.48, "RPBE": 0.28}], "agreement": {"margin": 0.03, "all methods but RPBE and ωB97M-V on a cluster": {"on_each_member's_sign": {"agree": 3, "disagree": 0}, "on_each_pair's_order": {"agree": 2, "disagree": 0, "too_close_to_tell": 1}}, "all methods": {"on_each_member's_sign": {"agree": 0, "disagree": 3}, "on_each_pair's_order": {"agree": 0, "disagree": 1, "too_close_to_tell": 2}}, "HSE06-D3(BJ) against r²SCAN+rVV10": {"on_each_member's_sign": {"agree": 3, "disagree": 0}, "on_each_pair's_order": {"agree": 2, "disagree": 0, "too_close_to_tell": 1}, "mean_difference": -0.0633, "mean_absolute_difference_as_percent_of_the_mean_size": 11.7, "mean_absolute_difference_in_changes_between_members_as_percent_of_their_mean_size": 42.9}, "rev-vdW-DF2 against r²SCAN+rVV10": {"on_each_member's_sign": {"agree": 3, "disagree": 0}, "on_each_pair's_order": {"agree": 2, "disagree": 0, "too_close_to_tell": 1}, "mean_difference": 0.0667, "mean_absolute_difference_as_percent_of_the_mean_size": 12.3, "mean_absolute_difference_in_changes_between_members_as_percent_of_their_mean_size": 14.3}, "RPBE against r²SCAN+rVV10": {"on_each_member's_sign": {"agree": 0, "disagree": 3}, "on_each_pair's_order": {"agree": 0, "disagree": 1, "too_close_to_tell": 2}, "mean_difference": 0.84, "mean_absolute_difference_as_percent_of_the_mean_size": 155.6, "mean_absolute_difference_in_changes_between_members_as_percent_of_their_mean_size": 185.7}, "ωB97M-V on a cluster against r²SCAN+rVV10": {"on_each_member's_sign": {"agree": 2, "disagree": 0}, "on_each_pair's_order": {"agree": 1, "disagree": 0}, "mean_difference": -0.08, "mean_absolute_difference_as_percent_of_the_mean_size": 15.0, "mean_absolute_difference_in_changes_between_members_as_percent_of_their_mean_size": 0.0}}}]}